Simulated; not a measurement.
{"formula": "Gd4Si3S12", "space_group": "P2_1/c", "property": "magnetic ground state among collinear orders", "method": {"name": "r²SCAN", "program": "dft", "known_error": "On compounds whose moments are Gd's in our tests, it told rightly whether a magnet has a net moment or is an antiferromagnet in 74 of 88, and gave a net moment to 14 of the 68 antiferromagnets. Its competing phases and elements may have used any of our builds. Put on one zero, their energies agreed within 0.13 meV per atom in nine of ten, but about one magnetic run in fifty ended in another state."}, "notes": ["The moments are spins alone, and a site's is that within a sphere whose radius is about 0.4 of its atom's shortest bond.", "A label such as Gd1 counts that element's sites, in the structure's order.", "The gap in r²SCAN is typically 20 to 30% too narrow, by our tests."], "caution": "Some of these results are doubtful; see the notes after them.", "values": {"magnetic_order": "ferrimagnetic", "kind_of_order_is_decided_in_this_method": false, "net_moment_μB_per_formula_unit": 14.0, "magnetisation_T": 0.37, "site_moments_μB": {"Gd1": 6.98, "Gd2": 6.98, "Gd3": 6.99, "Gd4": -6.97}, "list_of_orders": [{"order": "the ground state's order (spins opposed in all of the Gd2–Gd4 pairs at 4.21 Å, none of the Gd1–Gd1 pairs at 4.26 Å, none of the Gd1–Gd2 pairs at 4.45 Å, none of the Gd3–Gd3 pairs at 4.85 Å, all of the Gd1–Gd4 pairs at 5.03 Å, all of the Gd3–Gd4 pairs at 5.30 Å and all at 5.55 Å)", "energy_meV_per_magnetic_atom": -0.3}, {"order": "spins opposed in all of the Gd2–Gd4 pairs at 4.21 Å, all of the Gd1–Gd1 pairs at 4.26 Å, none of the Gd1–Gd2 pairs at 4.45 Å, all of the Gd3–Gd3 pairs at 4.85 Å, all of the Gd1–Gd4 pairs at 5.03 Å, all of the Gd3–Gd4 pairs at 5.30 Å and all at 5.55 Å", "energy_meV_per_magnetic_atom": -0.3}, {"order": "spins opposed in all of the Gd2–Gd4 pairs at 4.21 Å, none of the Gd1–Gd1 pairs at 4.26 Å, none of the Gd1–Gd2 pairs at 4.45 Å, all of the Gd3–Gd3 pairs at 4.85 Å, none of the Gd1–Gd4 pairs at 5.03 Å, all of the Gd3–Gd4 pairs at 5.30 Å and none at 5.55 Å", "energy_meV_per_magnetic_atom": -0.3}, {"order": "parallel spins", "energy_meV_per_magnetic_atom": 0}]}, "structure": {"cell": {"a": 9.966, "b": 11.102, "c": 17.31, "beta": 111.05}, "sites": [["Gd", "4e", 0.0151, 0.0181, 0.1254], ["Gd", "4e", 0.1019, 0.6246, 0.132], ["Gd", "4e", 0.3162, 0.6509, 0.9405], ["Gd", "4e", 0.4675, 0.24, 0.2894], ["Si", "4e", 0.024, 0.2149, 0.7337], ["Si", "4e", 0.2578, 0.6184, 0.5601], ["Si", "4e", 0.3976, 0.0507, 0.618], ["S", "4e", 0.0666, 0.5436, 0.8125], ["S", "4e", 0.0983, 0.7398, 0.4865], ["S", "4e", 0.1079, 0.2117, 0.8637], ["S", "4e", 0.1573, 0.6658, 0.3117], ["S", "4e", 0.1846, 0.2229, 0.191], ["S", "4e", 0.1843, 0.0558, 0.0275], ["S", "4e", 0.1927, 0.0243, 0.5247], ["S", "4e", 0.2642, 0.653, 0.6828], ["S", "4e", 0.381, 0.523, 0.2283], ["S", "4e", 0.4486, 0.064, 0.4061], ["S", "4e", 0.4577, 0.6551, 0.5526], ["S", "4e", 0.476, 0.2268, 0.6276]], "relaxed_in": "r²SCAN", "starting_structure": "a measured one from the Crystallography Open Database"}, "ground_state": {"method": "r²SCAN", "program": "dft", "energy_above_hull_meV_per_atom": 0}, "notes_on_the_results": {"notes": ["By their coarse meshes of k-points, the list's energies can be several meV off.", "The lowest orders that were compared lie within 1 meV per magnetic atom of each other, so in this method the crystal would order only below about 10 K, if at all, unless other pairs of spins couple more strongly.", "The magnetic order is undecided, since the lowest states are too close to rank with confidence. One of them has opposed spins and no net moment, and the values are for another. Spins are opposed in all of the Gd2–Gd4 pairs at 4.21 Å and in none of the Gd1–Gd1 pairs at 4.26 Å. The pairs that S bridges at over 140° are Gd–S–Gd at 5.55 Å (149°) and 5.73 Å (162°), all opposed; and Gd–S–Gd at 5.76 Å (147°), all parallel.", "This is the lowest state found from 67 collinear starts. The list's distances and energies, per Gd, are from rougher runs with fewer k-points, on the structure relaxed from parallel spins. With the full k-points, and relaxed only where that promised a gain, this state lies 0.3 meV per Gd below parallel spins. Relaxing this order promised next to no gain, so its structure is the one to which the parallel start relaxed. In the rougher runs, an opposed order at 0.0 meV per Gd has a gap in r²SCAN that is 0.06 eV wider than parallel spins'. The list leaves out further states, from −0.3 up."]}}